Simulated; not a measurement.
{"material": "amorphous Zn₀.₈Si₀.₂O₀.₇₃N₀.₃₁ on GaN", "family": "amorphous insulators on GaN and silicon carbide", "design": {"channel": "GaN", "host": "Zn", "guest": "Si", "share": 0.2, "nitrogen": 0.3}, "what": "one periodic stack of amorphous Zn₀.₈Si₀.₂O₀.₇₃N₀.₃₁ and GaN(0001), with two interfaces", "formula": "Ga120Zn60H18N146O60Si15", "method": "Quenched from the melt with the learned potential PET-MAD, and partly relaxed in r²SCAN with the channel's inner planes held. The barriers use this stack's line-up, HSE06 edges for the channel, and dielectric-dependent PBE0 edges for the vibrating glass. The channel is two mirrored halves, whose backs are capped with hydrogen and face each other across a gap.", "check_against_measurements": {"summary": "Barriers for holes were compared with 18 photoemission values from three groups, mostly of simple oxides on GaN. A change of insulator within one group's values was 0.63 eV off, against 1.03 eV for predicting no change, but among the metal oxides alone it was hardly better than predicting no change. Barriers for electrons failed the same check (1.6 eV off, no better than no change), and oxynitrides, the interface's own dipole and the other properties are unchecked.", "properties": {"barrier for holes": {"bar": "missed, with an error in a change of 0.63 eV, where 0.5 was allowed and predicting no change gives 1.03", "least_change_taken_as_resolved": "0.65 eV"}}, "failed": {"barrier for electrons": "an error in a change of 1.63 eV, against a bar of 0.50 and 1.60 for predicting no change"}}, "known_limit": "Against 12 measured cases on GaN and SiC, ten of this method's conduction edges were within about 0.8 eV, as often high as low. MgO's was about 3 eV too low, and that of an oxide of Al and Ti 1.5 eV too high. So a change in the barrier for electrons between insulators was no better than predicting none.", "caveats": ["By our own rule, a cell is partly crystallised if its cations' strongest Bragg peak is over half a perfect crystal's. Glassy ones have 0.15 to 0.4 of it, and some lie between.", "The hybrid's gaps of these glasses can miss those of real films by about 2 eV either way. Silica's is 9.9 eV against a measured 8.9 (Afanas'ev and Stesmans, 2000), and MgO's barriers on GaN are 2.3 eV for holes and 0.1 for electrons, against a measured 1.2 and 2.8 (Supardan and colleagues, 2019)."], "against_photoemission": "This very pair wasn't compared. In the check's ZnO on GaN, the barrier for holes is 0.71 eV below one group's measured value. Nitrogen moves the valence edge, and this design may miss by another amount.", "quench_ps": 14.4, "partly_crystallised": false, "strongest_bragg_peak_of_the_cations": 0.255, "barriers_ev": {"electrons": 0.098, "holes": 0.086}, "r2scan_gap_at_one_k_point_ev": 0.227, "largest_force_left_ev_angstrom": 0.113, "structure_from_learned_potential": {"lattice_angstrom": [[9.567, 5.524, 0.0], [-9.567, 5.524, 0.0], [0.0, 0.0, 51.876]], "sites_fractional": [["Ga", 0.0016, 0.5053, 0.5407], ["Ga", 0.1733, 0.84, 0.5414], ["Ga", 0.0037, 0.0059, 0.5414], ["Ga", 0.1708, 0.3396, 0.5406], ["Ga", 0.3353, 0.6701, 0.5398], ["Ga", 0.3404, 0.1689, 0.5416], ["Ga", 0.5054, 0.504, 0.541], ["Ga", 0.6729, 0.8376, 0.5414], ["Ga", 0.5085, 0.0054, 0.54], ["Ga", 0.6693, 0.3424, 0.5444], ["Ga", 0.841, 0.6749, 0.541], ["Ga", 0.8343, 0.1695, 0.5397], ["N", 0.1703, 0.6724, 0.5284], ["N", 0.3403, 0.0032, 0.5288], ["N", 0.1744, 0.1738, 0.5293], ["N", 0.3374, 0.504, 0.5286], ["N", 0.5035, 0.8354, 0.5287], ["N", 0.5025, 0.3363, 0.529], ["N", 0.6721, 0.6716, 0.5287], ["N", 0.836, 0.0041, 0.5279], ["N", 0.6705, 0.1754, 0.529], ["N", 0.8359, 0.5053, 0.5288], ["N", 0.0076, 0.8404, 0.5285], ["N", 0.0018, 0.3361, 0.5286], ["Ga", 0.1668, 0.6676, 0.4908], ["Ga", 0.3339, 0.0002, 0.4909], ["Ga", 0.1679, 0.1675, 0.4913], ["Ga", 0.3341, 0.5002, 0.4908], ["Ga", 0.5007, 0.8335, 0.4908], ["Ga", 0.5007, 0.3335, 0.4914], ["Ga", 0.6676, 0.6674, 0.491], ["Ga", 0.8337, 0.0002, 0.4907], ["Ga", 0.6673, 0.1689, 0.4911], ["Ga", 0.8329, 0.5002, 0.4913], ["Ga", 0.0009, 0.834, 0.491], ["Ga", 0.0002, 0.3337, 0.4908], ["N", 0.0, 0.5, 0.4785], ["N", 0.1667, 0.8333, 0.4785], ["N", 0.0, 0.0, 0.4785], ["N", 0.1667, 0.3333, 0.4785], ["N", 0.3333, 0.6667, 0.4785], ["N", 0.3333, 0.1667, 0.4785], ["N", 0.5, 0.5, 0.4785], ["N", 0.6667, 0.8333, 0.4785], ["N", 0.5, 0.0, 0.4785], ["N", 0.6667, 0.3333, 0.4785], ["N", 0.8333, 0.6667, 0.4785], ["N", 0.8333, 0.1667, 0.4785], ["Ga", 0.0, 0.5, 0.4407], ["Ga", 0.1667, 0.8333, 0.4407], ["Ga", 0.0, 0.0, 0.4407], ["Ga", 0.1667, 0.3333, 0.4407], ["Ga", 0.3333, 0.6667, 0.4407], ["Ga", 0.3333, 0.1667, 0.4407], ["Ga", 0.5, 0.5, 0.4407], ["Ga", 0.6667, 0.8333, 0.4407], ["Ga", 0.5, 0.0, 0.4407], ["Ga", 0.6667, 0.3333, 0.4407], ["Ga", 0.8333, 0.6667, 0.4407], ["Ga", 0.8333, 0.1667, 0.4407], ["N", 0.1667, 0.6667, 0.4284], ["N", 0.3333, 1.0, 0.4284], ["N", 0.1667, 0.1667, 0.4284], ["N", 0.3333, 0.5, 0.4284], ["N", 0.5, 0.8333, 0.4284], ["N", 0.5, 0.3333, 0.4284], ["N", 0.6667, 0.6667, 0.4284], ["N", 0.8333, 1.0, 0.4284], ["N", 0.6667, 0.1667, 0.4284], ["N", 0.8333, 0.5, 0.4284], ["N", 0.0, 0.8333, 0.4284], ["N", 1.0, 0.3333, 0.4284], ["Ga", 0.1667, 0.6667, 0.3907], ["Ga", 0.3333, 1.0, 0.3907], ["Ga", 0.1667, 0.1667, 0.3907], ["Ga", 0.3333, 0.5, 0.3907], ["Ga", 0.5, 0.8333, 0.3907], ["Ga", 0.5, 0.3333, 0.3907], ["Ga", 0.6667, 0.6667, 0.3907], ["Ga", 0.8333, 1.0, 0.3907], ["Ga", 0.6667, 0.1667, 0.3907], ["Ga", 0.8333, 0.5, 0.3907], ["Ga", 0.0, 0.8333, 0.3907], ["Ga", 1.0, 0.3333, 0.3907], ["N", 0.0, 0.5, 0.3783], ["N", 0.1667, 0.8333, 0.3783], ["N", 0.0, 0.0, 0.3783], ["N", 0.1667, 0.3333, 0.3783], ["N", 0.3333, 0.6667, 0.3783], ["N", 0.3333, 0.1667, 0.3783], ["N", 0.5, 0.5, 0.3783], ["N", 0.6667, 0.8333, 0.3783], ["N", 0.5, 0.0, 0.3783], ["N", 0.6667, 0.3333, 0.3783], ["N", 0.8333, 0.6667, 0.3783], ["N", 0.8333, 0.1667, 0.3783], ["Ga", 0.0, 0.5, 0.3406], ["Ga", 0.1667, 0.8333, 0.3406], ["Ga", 0.0, 0.0, 0.3406], ["Ga", 0.1667, 0.3333, 0.3406], ["Ga", 0.3333, 0.6667, 0.3406], ["Ga", 0.3333, 0.1667, 0.3406], ["Ga", 0.5, 0.5, 0.3406], ["Ga", 0.6667, 0.8333, 0.3406], ["Ga", 0.5, 0.0, 0.3406], ["Ga", 0.6667, 0.3333, 0.3406], ["Ga", 0.8333, 0.6667, 0.3406], ["Ga", 0.8333, 0.1667, 0.3406], ["N", 0.1667, 0.6667, 0.3283], ["N", 0.3333, 1.0, 0.3283], ["N", 0.1667, 0.1667, 0.3283], ["N", 0.3333, 0.5, 0.3283], ["N", 0.5, 0.8333, 0.3283], ["N", 0.5, 0.3333, 0.3283], ["N", 0.6667, 0.6667, 0.3283], ["N", 0.8333, 1.0, 0.3283], ["N", 0.6667, 0.1667, 0.3283], ["N", 0.8333, 0.5, 0.3283], ["N", 0.0, 0.8333, 0.3283], ["N", 1.0, 0.3333, 0.3283], ["H", 0.3333, 1.0, 0.3086], ["H", 0.1667, 0.1667, 0.3086], ["H", 0.3333, 0.5, 0.3086], ["H", 0.5, 0.8333, 0.3086], ["H", 0.6667, 0.6667, 0.3086], ["H", 0.6667, 0.1667, 0.3086], ["H", 0.8333, 0.5, 0.3086], ["H", 0.0, 0.8333, 0.3086], ["H", 1.0, 0.3333, 0.3086], ["Ga", 0.9974, 0.4992, 0.001], ["Ga", 0.1704, 0.8384, 0.998], ["Ga", 0.9928, 0.9972, 0.0022], ["Ga", 0.1644, 0.3308, 0.0035], ["Ga", 0.3315, 0.663, 0.0016], ["Ga", 0.3285, 0.1648, 0.0018], ["Ga", 0.4922, 0.4982, 0.9971], ["Ga", 0.6628, 0.829, 0.9983], ["Ga", 0.5003, 0.0007, 0.999], ["Ga", 0.6606, 0.3332, 0.0013], ["Ga", 0.8283, 0.6631, 0.9985], ["Ga", 0.8323, 0.1631, 0.0022], ["N", 0.165, 0.6684, 0.0118], ["N", 0.3336, 0.9996, 0.0124], ["N", 0.1598, 0.1616, 0.0136], ["N", 0.3318, 0.4981, 0.0135], ["N", 0.4977, 0.8322, 0.0116], ["N", 0.4945, 0.3349, 0.0123], ["N", 0.6613, 0.6609, 0.011], ["N", 0.8274, 0.9955, 0.0135], ["N", 0.6666, 0.1674, 0.0124], ["N", 0.831, 0.4997, 0.0123], ["N", 0.9982, 0.8309, 0.011], ["N", 0.9969, 0.3326, 0.0129], ["Ga", 0.1667, 0.6676, 0.0499], ["Ga", 0.3334, 0.9993, 0.05], ["Ga", 0.1659, 0.1655, 0.051], ["Ga", 0.3348, 0.5004, 0.0507], ["Ga", 0.5006, 0.8338, 0.0496], ["Ga", 0.4994, 0.3346, 0.05], ["Ga", 0.6657, 0.6656, 0.0491], ["Ga", 0.8321, 0.9987, 0.0507], ["Ga", 0.6661, 0.1665, 0.0502], ["Ga", 0.833, 0.5005, 0.0501], ["Ga", 1.0, 0.8322, 0.0495], ["Ga", 0.9993, 0.3335, 0.0507], ["N", 0.0, 0.5, 0.0624], ["N", 0.1667, 0.8333, 0.0624], ["N", 0.0, 0.0, 0.0624], ["N", 0.1667, 0.3333, 0.0624], ["N", 0.3333, 0.6667, 0.0624], ["N", 0.3333, 0.1667, 0.0624], ["N", 0.5, 0.5, 0.0624], ["N", 0.6667, 0.8333, 0.0624], ["N", 0.5, 0.0, 0.0624], ["N", 0.6667, 0.3333, 0.0624], ["N", 0.8333, 0.6667, 0.0624], ["N", 0.8333, 0.1667, 0.0624], ["Ga", 0.0, 0.5, 0.1001], ["Ga", 0.1667, 0.8333, 0.1001], ["Ga", 0.0, 0.0, 0.1001], ["Ga", 0.1667, 0.3333, 0.1001], ["Ga", 0.3333, 0.6667, 0.1001], ["Ga", 0.3333, 0.1667, 0.1001], ["Ga", 0.5, 0.5, 0.1001], ["Ga", 0.6667, 0.8333, 0.1001], ["Ga", 0.5, 0.0, 0.1001], ["Ga", 0.6667, 0.3333, 0.1001], ["Ga", 0.8333, 0.6667, 0.1001], ["Ga", 0.8333, 0.1667, 0.1001], ["N", 0.1667, 0.6667, 0.1125], ["N", 0.3333, 1.0, 0.1125], ["N", 0.1667, 0.1667, 0.1125], ["N", 0.3333, 0.5, 0.1125], ["N", 0.5, 0.8333, 0.1125], ["N", 0.5, 0.3333, 0.1125], ["N", 0.6667, 0.6667, 0.1125], ["N", 0.8333, 1.0, 0.1125], ["N", 0.6667, 0.1667, 0.1125], ["N", 0.8333, 0.5, 0.1125], ["N", 0.0, 0.8333, 0.1125], ["N", 1.0, 0.3333, 0.1125], ["Ga", 0.1667, 0.6667, 0.1502], ["Ga", 0.3333, 1.0, 0.1502], ["Ga", 0.1667, 0.1667, 0.1502], ["Ga", 0.3333, 0.5, 0.1502], ["Ga", 0.5, 0.8333, 0.1502], ["Ga", 0.5, 0.3333, 0.1502], ["Ga", 0.6667, 0.6667, 0.1502], ["Ga", 0.8333, 1.0, 0.1502], ["Ga", 0.6667, 0.1667, 0.1502], ["Ga", 0.8333, 0.5, 0.1502], ["Ga", 0.0, 0.8333, 0.1502], ["Ga", 1.0, 0.3333, 0.1502], ["N", 0.0, 0.5, 0.1625], ["N", 0.1667, 0.8333, 0.1625], ["N", 0.0, 0.0, 0.1625], ["N", 0.1667, 0.3333, 0.1625], ["N", 0.3333, 0.6667, 0.1625], ["N", 0.3333, 0.1667, 0.1625], ["N", 0.5, 0.5, 0.1625], ["N", 0.6667, 0.8333, 0.1625], ["N", 0.5, 0.0, 0.1625], ["N", 0.6667, 0.3333, 0.1625], ["N", 0.8333, 0.6667, 0.1625], ["N", 0.8333, 0.1667, 0.1625], ["Ga", 0.0, 0.5, 0.2003], ["Ga", 0.1667, 0.8333, 0.2003], ["Ga", 0.0, 0.0, 0.2003], ["Ga", 0.1667, 0.3333, 0.2003], ["Ga", 0.3333, 0.6667, 0.2003], ["Ga", 0.3333, 0.1667, 0.2003], ["Ga", 0.5, 0.5, 0.2003], ["Ga", 0.6667, 0.8333, 0.2003], ["Ga", 0.5, 0.0, 0.2003], ["Ga", 0.6667, 0.3333, 0.2003], ["Ga", 0.8333, 0.6667, 0.2003], ["Ga", 0.8333, 0.1667, 0.2003], ["N", 0.1667, 0.6667, 0.2126], ["N", 0.3333, 1.0, 0.2126], ["N", 0.1667, 0.1667, 0.2126], ["N", 0.3333, 0.5, 0.2126], ["N", 0.5, 0.8333, 0.2126], ["N", 0.5, 0.3333, 0.2126], ["N", 0.6667, 0.6667, 0.2126], ["N", 0.8333, 1.0, 0.2126], ["N", 0.6667, 0.1667, 0.2126], ["N", 0.8333, 0.5, 0.2126], ["N", 0.0, 0.8333, 0.2126], ["N", 1.0, 0.3333, 0.2126], ["H", 0.3333, 1.0, 0.2323], ["H", 0.1667, 0.1667, 0.2323], ["H", 0.3333, 0.5, 0.2323], ["H", 0.5, 0.8333, 0.2323], ["H", 0.6667, 0.6667, 0.2323], ["H", 0.6667, 0.1667, 0.2323], ["H", 0.8333, 0.5, 0.2323], ["H", 0.0, 0.8333, 0.2323], ["H", 1.0, 0.3333, 0.2323], ["O", 0.1702, 0.3313, 0.9675], ["O", 0.7587, 0.52, 0.8324], ["N", 0.1827, 0.8504, 0.9599], ["Zn", 0.8821, 0.291, 0.8963], ["Zn", 0.6568, 0.6802, 0.8147], ["N", 0.6162, 0.4663, 0.7341], ["O", 0.2688, 0.843, 0.7557], ["O", 0.3227, 0.3541, 0.7533], ["Zn", 0.0054, 0.1788, 0.5901], ["Zn", 0.1792, 0.3837, 0.735], ["Zn", 0.6818, 0.151, 0.7959], ["Zn", 0.2205, 0.0658, 0.6926], ["N", 0.3878, 0.3738, 0.6261], ["O", 0.3224, 0.513, 0.7097], ["Zn", 0.6847, 0.179, 0.9515], ["N", 0.1743, 0.5295, 0.621], ["Si", 0.3265, 0.6151, 0.7768], ["Zn", 0.9761, 0.0953, 0.8973], ["O", 0.6194, 0.5297, 0.7929], ["Si", 0.3303, 0.2922, 0.8445], ["O", 0.5253, 0.1849, 0.6277], ["O", 0.1759, 0.5262, 0.7606], ["O", 0.9987, 0.2541, 0.7204], ["Zn", 0.7061, 0.8603, 0.6463], ["O", 0.2898, 0.955, 0.8023], ["O", 0.8585, 0.6955, 0.6861], ["O", 0.1693, 0.0355, 0.6305], ["O", 0.0522, 0.0696, 0.6721], ["Zn", 0.4244, 0.1254, 0.8153], ["Zn", 0.4334, 0.2942, 0.7291], ["O", 0.8599, 0.6993, 0.5772], ["O", 0.6902, 0.0084, 0.6197], ["O", 0.3516, 0.1449, 0.5777], ["N", 0.0191, 0.5164, 0.5772], ["O", 0.7616, 0.8998, 0.7938], ["Zn", 0.6109, 0.6841, 0.9401], ["Zn", 0.1975, 0.7078, 0.6895], ["Zn", 0.1358, 0.014, 0.7473], ["N", 0.6851, 0.8042, 0.8413], ["Si", 0.0353, 0.5329, 0.6393], ["Zn", 0.2077, 0.3703, 0.6305], ["N", 0.3658, 0.8975, 0.6329], ["Zn", 0.1741, 0.6773, 0.9534], ["Zn", 0.1536, 0.1589, 0.9488], ["O", 0.3109, 0.1646, 0.9666], ["Si", 0.5182, 0.5285, 0.639], ["O", 0.1553, 0.3661, 0.5776], ["O", 0.5134, 0.5133, 0.5767], ["N", 0.8024, 0.33, 0.9238], ["O", 0.5135, 0.0291, 0.964], ["N", 0.4396, 0.1867, 0.9203], ["N", 0.199, 0.4483, 0.9243], ["O", 0.6525, 0.3399, 0.9657], ["O", 0.2128, 0.2927, 0.8249], ["Zn", 0.375, 0.9693, 0.5962], ["N", 0.4729, 0.6835, 0.758], ["Si", 0.7794, 0.9533, 0.8243], ["O", 0.8419, 0.6605, 0.962], ["Zn", 0.1639, 0.023, 0.5903], ["O", 0.3176, 0.6442, 0.5768], ["Zn", 0.6671, 0.7471, 0.8744], ["O", 0.2881, 0.1278, 0.8405], ["Zn", 0.5871, 0.9457, 0.6926], ["O", 0.0503, 0.6773, 0.7166], ["O", 0.8141, 0.1485, 0.5772], ["Zn", 0.4206, 0.6968, 0.7234], ["Zn", 0.0507, 0.2259, 0.6876], ["Zn", 0.0939, 0.66, 0.7512], ["Zn", 0.116, 0.0608, 0.8173], ["Zn", 0.5105, 0.6747, 0.5896], ["O", 0.139, 0.8602, 0.6811], ["N", 0.9961, 0.396, 0.8204], ["Zn", 0.476, 0.4908, 0.8904], ["Si", 0.4751, 0.0543, 0.6478], ["N", 0.8743, 0.3801, 0.6328], ["Zn", 0.3443, 0.7127, 0.6297], ["O", 0.3918, 0.0957, 0.6701], ["Si", 0.6189, 0.4186, 0.8151], ["O", 0.8451, 0.2014, 0.7718], ["Zn", 0.6196, 0.8735, 0.7658], ["Zn", 0.7084, 0.3974, 0.6425], ["N", 0.6719, 0.8499, 0.5785], ["O", 0.9735, 0.9988, 0.9643], ["N", 0.8804, 0.8839, 0.633], ["Zn", 0.6983, 0.5304, 0.7], ["Zn", 0.5246, 0.5372, 0.7564], ["Si", 0.0061, 0.7827, 0.7021], ["O", 0.1888, 0.8564, 0.578], ["Zn", 0.1698, 0.8515, 0.6423], ["Zn", 0.022, 0.6866, 0.5925], ["O", 0.7757, 0.9673, 0.7415], ["Zn", 0.7636, 0.4917, 0.7543], ["N", 0.0171, 0.6744, 0.6302], ["Zn", 0.8367, 0.3819, 0.5943], ["O", 0.705, 0.8774, 0.684], ["Zn", 0.0152, 0.3646, 0.9422], ["Zn", 0.935, 0.2204, 0.8402], ["O", 0.5369, 0.0005, 0.5767], ["Zn", 0.302, 0.1852, 0.8984], ["N", 0.6784, 0.5529, 0.6319], ["O", 0.9985, 0.4999, 0.9645], ["Si", 0.3387, 0.4269, 0.6857], ["Zn", 0.8898, 0.4747, 0.8266], ["Zn", 0.9092, 0.0528, 0.7709], ["Zn", 0.0047, 0.8352, 0.9525], ["Si", 0.2959, 0.4775, 0.9516], ["Zn", 0.3625, 0.2131, 0.6442], ["Si", 0.0252, 0.0377, 0.6408], ["N", 0.6143, 0.6475, 0.9044], ["Zn", 0.824, 0.4878, 0.9484], ["O", 0.3869, 0.8231, 0.7043], ["N", 0.9885, 0.2466, 0.8766], ["O", 0.8397, 0.144, 0.9653], ["Zn", 0.8641, 0.7032, 0.6444], ["Zn", 0.6074, 0.2105, 0.693], ["Zn", 0.8402, 0.9074, 0.7101], ["N", 0.0046, 0.0189, 0.5771], ["Zn", 0.9671, 0.393, 0.7816], ["Zn", 0.3521, 0.0259, 0.9469], ["Zn", 0.8039, 0.156, 0.7337], ["O", 0.1225, 0.0846, 0.9147], ["Zn", 0.1756, 0.3696, 0.8906], ["O", 0.3295, 0.285, 0.697], ["O", 0.9261, 0.5363, 0.7706], ["O", 0.3184, 0.0909, 0.7291], ["Zn", 0.2541, 0.3006, 0.7864], ["N", 0.0026, 0.9038, 0.7217], ["O", 0.3134, 0.7294, 0.795], ["N", 0.6676, 0.3616, 0.5804], ["O", 0.1008, 0.093, 0.7796], ["N", 0.3215, 0.3372, 0.8758], ["O", 0.4883, 0.3972, 0.8344], ["O", 0.0935, 0.5556, 0.6684], ["O", 0.4875, 0.5272, 0.671], ["O", 0.8308, 0.016, 0.922], ["O", 0.3026, 0.6182, 0.9658], ["Zn", 0.621, 0.2663, 0.9111], ["N", 0.6861, 0.8429, 0.9628], ["Si", 0.8209, 0.9914, 0.9522], ["O", 0.3353, 0.5122, 0.7982], ["O", 0.6121, 0.0934, 0.7191], ["O", 0.9477, 0.0379, 0.8319], ["Si", 0.1639, 0.5148, 0.5878], ["Zn", 0.4003, 0.9736, 0.7284], ["O", 0.0248, 0.1773, 0.6283], ["Si", 0.3509, 0.8834, 0.7835], ["O", 0.51, 0.6739, 0.6298], ["O", 0.6148, 0.0768, 0.6637], ["Zn", 0.7913, 0.1857, 0.6357], ["Zn", 0.475, 0.3299, 0.9481], ["O", 0.742, 0.0795, 0.8267], ["Zn", 0.4764, 0.318, 0.5952], ["Zn", 0.7002, 0.5436, 0.5937], ["Si", 0.6767, 0.9997, 0.5883], ["O", 0.6654, 0.3785, 0.6787], ["N", 0.6015, 0.2662, 0.806], ["Zn", 0.8483, 0.8618, 0.5943], ["N", 0.458, 0.4933, 0.9591], ["O", 0.5211, 0.9751, 0.7787], ["Zn", 0.1845, 0.4601, 0.8206], ["O", 0.2009, 0.374, 0.6682]]}, "structure_after_r2scan": {"lattice_angstrom": [[9.567, 5.524, 0.0], [-9.567, 5.524, 0.0], [0.0, 0.0, 51.876]], "sites_fractional": [["Ga", 0.9997, 0.5023, 0.5408], ["Ga", 0.1732, 0.8384, 0.5418], ["Ga", 0.0021, 0.0034, 0.5412], ["Ga", 0.1684, 0.3362, 0.5404], ["Ga", 0.3332, 0.667, 0.5402], ["Ga", 0.3377, 0.1684, 0.5412], ["Ga", 0.5043, 0.5022, 0.5409], ["Ga", 0.6706, 0.8346, 0.5412], ["Ga", 0.5055, 0.0026, 0.5404], ["Ga", 0.667, 0.3396, 0.5443], ["Ga", 0.8399, 0.6725, 0.541], ["Ga", 0.8323, 0.1665, 0.5398], ["N", 0.1691, 0.6703, 0.5286], ["N", 0.3389, 0.0018, 0.5287], ["N", 0.1716, 0.1717, 0.5288], ["N", 0.3357, 0.5016, 0.5286], ["N", 0.5009, 0.8328, 0.5288], ["N", 0.5017, 0.3353, 0.5287], ["N", 0.6714, 0.6699, 0.5286], ["N", 0.834, 0.0016, 0.5279], ["N", 0.6683, 0.1722, 0.5291], ["N", 0.8345, 0.503, 0.5288], ["N", 0.0072, 0.838, 0.5286], ["N", 0.9997, 0.3333, 0.5285], ["Ga", 0.1668, 0.6676, 0.491], ["Ga", 0.3338, 1.0, 0.4911], ["Ga", 0.1675, 0.1674, 0.4912], ["Ga", 0.3339, 0.4999, 0.4909], ["Ga", 0.5003, 0.8332, 0.491], ["Ga", 0.5007, 0.3335, 0.4914], ["Ga", 0.6676, 0.6672, 0.4911], ["Ga", 0.8335, 1.0, 0.4907], ["Ga", 0.6669, 0.1684, 0.4913], ["Ga", 0.8328, 0.5, 0.4914], ["Ga", 0.001, 0.8337, 0.4912], ["Ga", 0.9998, 0.3333, 0.4909], ["N", 0.0, 0.5, 0.4785], ["N", 0.1667, 0.8333, 0.4785], ["N", 0.0, 0.0, 0.4785], ["N", 0.1667, 0.3333, 0.4785], ["N", 0.3333, 0.6667, 0.4785], ["N", 0.3333, 0.1667, 0.4785], ["N", 0.5, 0.5, 0.4785], ["N", 0.6667, 0.8333, 0.4785], ["N", 0.5, 0.0, 0.4785], ["N", 0.6667, 0.3333, 0.4785], ["N", 0.8333, 0.6667, 0.4785], ["N", 0.8333, 0.1667, 0.4785], ["Ga", 0.0, 0.5, 0.4407], ["Ga", 0.1667, 0.8333, 0.4407], ["Ga", 0.0, 0.0, 0.4407], ["Ga", 0.1667, 0.3333, 0.4407], ["Ga", 0.3333, 0.6667, 0.4407], ["Ga", 0.3333, 0.1667, 0.4407], ["Ga", 0.5, 0.5, 0.4407], ["Ga", 0.6667, 0.8333, 0.4407], ["Ga", 0.5, 0.0, 0.4407], ["Ga", 0.6667, 0.3333, 0.4407], ["Ga", 0.8333, 0.6667, 0.4407], ["Ga", 0.8333, 0.1667, 0.4407], ["N", 0.1667, 0.6667, 0.4284], ["N", 0.3333, 1.0, 0.4284], ["N", 0.1667, 0.1667, 0.4284], ["N", 0.3333, 0.5, 0.4284], ["N", 0.5, 0.8333, 0.4284], ["N", 0.5, 0.3333, 0.4284], ["N", 0.6667, 0.6667, 0.4284], ["N", 0.8333, 1.0, 0.4284], ["N", 0.6667, 0.1667, 0.4284], ["N", 0.8333, 0.5, 0.4284], ["N", 0.0, 0.8333, 0.4284], ["N", 1.0, 0.3333, 0.4284], ["Ga", 0.1667, 0.6667, 0.3907], ["Ga", 0.3333, 1.0, 0.3907], ["Ga", 0.1667, 0.1667, 0.3907], ["Ga", 0.3333, 0.5, 0.3907], ["Ga", 0.5, 0.8333, 0.3907], ["Ga", 0.5, 0.3333, 0.3907], ["Ga", 0.6667, 0.6667, 0.3907], ["Ga", 0.8333, 1.0, 0.3907], ["Ga", 0.6667, 0.1667, 0.3907], ["Ga", 0.8333, 0.5, 0.3907], ["Ga", 0.0, 0.8333, 0.3907], ["Ga", 1.0, 0.3333, 0.3907], ["N", 0.0, 0.5, 0.3783], ["N", 0.1667, 0.8333, 0.3783], ["N", 0.0, 0.0, 0.3783], ["N", 0.1667, 0.3333, 0.3783], ["N", 0.3333, 0.6667, 0.3783], ["N", 0.3333, 0.1667, 0.3783], ["N", 0.5, 0.5, 0.3783], ["N", 0.6667, 0.8333, 0.3783], ["N", 0.5, 0.0, 0.3783], ["N", 0.6667, 0.3333, 0.3783], ["N", 0.8333, 0.6667, 0.3783], ["N", 0.8333, 0.1667, 0.3783], ["Ga", 0.0, 0.5, 0.3406], ["Ga", 0.1667, 0.8333, 0.3406], ["Ga", 0.0, 0.0, 0.3406], ["Ga", 0.1667, 0.3333, 0.3406], ["Ga", 0.3333, 0.6667, 0.3406], ["Ga", 0.3333, 0.1667, 0.3406], ["Ga", 0.5, 0.5, 0.3406], ["Ga", 0.6667, 0.8333, 0.3406], ["Ga", 0.5, 0.0, 0.3406], ["Ga", 0.6667, 0.3333, 0.3406], ["Ga", 0.8333, 0.6667, 0.3406], ["Ga", 0.8333, 0.1667, 0.3406], ["N", 0.1667, 0.6667, 0.3283], ["N", 0.3333, 1.0, 0.3283], ["N", 0.1667, 0.1667, 0.3283], ["N", 0.3333, 0.5, 0.3283], ["N", 0.5, 0.8333, 0.3283], ["N", 0.5, 0.3333, 0.3283], ["N", 0.6667, 0.6667, 0.3283], ["N", 0.8333, 1.0, 0.3283], ["N", 0.6667, 0.1667, 0.3283], ["N", 0.8333, 0.5, 0.3283], ["N", 0.0, 0.8333, 0.3283], ["N", 1.0, 0.3333, 0.3283], ["H", 0.3333, 1.0, 0.3086], ["H", 0.1667, 0.1667, 0.3086], ["H", 0.3333, 0.5, 0.3086], ["H", 0.5, 0.8333, 0.3086], ["H", 0.6667, 0.6667, 0.3086], ["H", 0.6667, 0.1667, 0.3086], ["H", 0.8333, 0.5, 0.3086], ["H", 0.0, 0.8333, 0.3086], ["H", 1.0, 0.3333, 0.3086], ["Ga", 0.998, 0.4982, 0.0003], ["Ga", 0.1711, 0.8388, 0.9977], ["Ga", 0.9926, 0.9968, 0.002], ["Ga", 0.1645, 0.3301, 0.0028], ["Ga", 0.3322, 0.6618, 0.0014], ["Ga", 0.3291, 0.1644, 0.0014], ["Ga", 0.4923, 0.4968, 0.9967], ["Ga", 0.6627, 0.8267, 0.9977], ["Ga", 0.501, 0.0004, 0.9988], ["Ga", 0.6618, 0.333, 0.001], ["Ga", 0.8295, 0.6633, 0.998], ["Ga", 0.8315, 0.1608, 0.002], ["N", 0.1656, 0.6677, 0.0115], ["N", 0.3343, 0.9995, 0.0124], ["N", 0.1604, 0.1614, 0.0134], ["N", 0.332, 0.497, 0.0133], ["N", 0.4983, 0.8314, 0.0114], ["N", 0.4954, 0.3341, 0.0121], ["N", 0.6618, 0.6594, 0.0109], ["N", 0.827, 0.9935, 0.0136], ["N", 0.6669, 0.1672, 0.0124], ["N", 0.8324, 0.4998, 0.012], ["N", 0.9988, 0.8309, 0.011], ["N", 0.9971, 0.3317, 0.0126], ["Ga", 0.1668, 0.6676, 0.0497], ["Ga", 0.3335, 0.9993, 0.0498], ["Ga", 0.166, 0.1657, 0.0508], ["Ga", 0.3347, 0.5001, 0.0505], ["Ga", 0.5007, 0.8338, 0.0495], ["Ga", 0.4994, 0.3347, 0.0498], ["Ga", 0.6657, 0.6653, 0.0489], ["Ga", 0.8319, 0.9984, 0.0506], ["Ga", 0.6661, 0.1666, 0.0501], ["Ga", 0.8332, 0.5006, 0.0498], ["Ga", 0.9999, 0.8322, 0.0494], ["Ga", 0.9994, 0.3335, 0.0504], ["N", 0.0, 0.5, 0.0624], ["N", 0.1667, 0.8333, 0.0624], ["N", 0.0, 0.0, 0.0624], ["N", 0.1667, 0.3333, 0.0624], ["N", 0.3333, 0.6667, 0.0624], ["N", 0.3333, 0.1667, 0.0624], ["N", 0.5, 0.5, 0.0624], ["N", 0.6667, 0.8333, 0.0624], ["N", 0.5, 0.0, 0.0624], ["N", 0.6667, 0.3333, 0.0624], ["N", 0.8333, 0.6667, 0.0624], ["N", 0.8333, 0.1667, 0.0624], ["Ga", 0.0, 0.5, 0.1001], ["Ga", 0.1667, 0.8333, 0.1001], ["Ga", 0.0, 0.0, 0.1001], ["Ga", 0.1667, 0.3333, 0.1001], ["Ga", 0.3333, 0.6667, 0.1001], ["Ga", 0.3333, 0.1667, 0.1001], ["Ga", 0.5, 0.5, 0.1001], ["Ga", 0.6667, 0.8333, 0.1001], ["Ga", 0.5, 0.0, 0.1001], ["Ga", 0.6667, 0.3333, 0.1001], ["Ga", 0.8333, 0.6667, 0.1001], ["Ga", 0.8333, 0.1667, 0.1001], ["N", 0.1667, 0.6667, 0.1125], ["N", 0.3333, 1.0, 0.1125], ["N", 0.1667, 0.1667, 0.1125], ["N", 0.3333, 0.5, 0.1125], ["N", 0.5, 0.8333, 0.1125], ["N", 0.5, 0.3333, 0.1125], ["N", 0.6667, 0.6667, 0.1125], ["N", 0.8333, 1.0, 0.1125], ["N", 0.6667, 0.1667, 0.1125], ["N", 0.8333, 0.5, 0.1125], ["N", 0.0, 0.8333, 0.1125], ["N", 1.0, 0.3333, 0.1125], ["Ga", 0.1667, 0.6667, 0.1502], ["Ga", 0.3333, 1.0, 0.1502], ["Ga", 0.1667, 0.1667, 0.1502], ["Ga", 0.3333, 0.5, 0.1502], ["Ga", 0.5, 0.8333, 0.1502], ["Ga", 0.5, 0.3333, 0.1502], ["Ga", 0.6667, 0.6667, 0.1502], ["Ga", 0.8333, 1.0, 0.1502], ["Ga", 0.6667, 0.1667, 0.1502], ["Ga", 0.8333, 0.5, 0.1502], ["Ga", 0.0, 0.8333, 0.1502], ["Ga", 1.0, 0.3333, 0.1502], ["N", 0.0, 0.5, 0.1625], ["N", 0.1667, 0.8333, 0.1625], ["N", 0.0, 0.0, 0.1625], ["N", 0.1667, 0.3333, 0.1625], ["N", 0.3333, 0.6667, 0.1625], ["N", 0.3333, 0.1667, 0.1625], ["N", 0.5, 0.5, 0.1625], ["N", 0.6667, 0.8333, 0.1625], ["N", 0.5, 0.0, 0.1625], ["N", 0.6667, 0.3333, 0.1625], ["N", 0.8333, 0.6667, 0.1625], ["N", 0.8333, 0.1667, 0.1625], ["Ga", 0.0, 0.5, 0.2003], ["Ga", 0.1667, 0.8333, 0.2003], ["Ga", 0.0, 0.0, 0.2003], ["Ga", 0.1667, 0.3333, 0.2003], ["Ga", 0.3333, 0.6667, 0.2003], ["Ga", 0.3333, 0.1667, 0.2003], ["Ga", 0.5, 0.5, 0.2003], ["Ga", 0.6667, 0.8333, 0.2003], ["Ga", 0.5, 0.0, 0.2003], ["Ga", 0.6667, 0.3333, 0.2003], ["Ga", 0.8333, 0.6667, 0.2003], ["Ga", 0.8333, 0.1667, 0.2003], ["N", 0.1667, 0.6667, 0.2126], ["N", 0.3333, 1.0, 0.2126], ["N", 0.1667, 0.1667, 0.2126], ["N", 0.3333, 0.5, 0.2126], ["N", 0.5, 0.8333, 0.2126], ["N", 0.5, 0.3333, 0.2126], ["N", 0.6667, 0.6667, 0.2126], ["N", 0.8333, 1.0, 0.2126], ["N", 0.6667, 0.1667, 0.2126], ["N", 0.8333, 0.5, 0.2126], ["N", 0.0, 0.8333, 0.2126], ["N", 1.0, 0.3333, 0.2126], ["H", 0.3333, 1.0, 0.2323], ["H", 0.1667, 0.1667, 0.2323], ["H", 0.3333, 0.5, 0.2323], ["H", 0.5, 0.8333, 0.2323], ["H", 0.6667, 0.6667, 0.2323], ["H", 0.6667, 0.1667, 0.2323], ["H", 0.8333, 0.5, 0.2323], ["H", 0.0, 0.8333, 0.2323], ["H", 1.0, 0.3333, 0.2323], ["O", 0.1724, 0.3298, 0.9669], ["O", 0.7623, 0.4834, 0.8398], ["N", 0.1841, 0.8518, 0.9596], ["Zn", 0.8735, 0.2623, 0.8963], ["Zn", 0.6773, 0.6609, 0.8144], ["N", 0.6111, 0.4495, 0.7359], ["O", 0.2677, 0.8247, 0.7561], ["O", 0.3132, 0.335, 0.753], ["Zn", 0.0013, 0.1713, 0.5907], ["Zn", 0.1694, 0.3653, 0.7355], ["Zn", 0.6857, 0.1283, 0.7978], ["Zn", 0.2165, 0.0538, 0.6929], ["N", 0.3874, 0.3642, 0.6262], ["O", 0.3226, 0.4994, 0.7112], ["Zn", 0.6872, 0.1785, 0.9514], ["N", 0.1666, 0.5134, 0.6211], ["Si", 0.3209, 0.5984, 0.7777], ["Zn", 0.982, 0.081, 0.898], ["O", 0.6521, 0.5055, 0.7963], ["Si", 0.3332, 0.2728, 0.8453], ["O", 0.487, 0.136, 0.6244], ["O", 0.17, 0.5079, 0.7617], ["O", 0.9903, 0.2394, 0.7204], ["Zn", 0.7037, 0.8533, 0.646], ["O", 0.2854, 0.9413, 0.8023], ["O", 0.8555, 0.6824, 0.6872], ["O", 0.166, 0.0222, 0.6304], ["O", 0.0525, 0.0596, 0.672], ["Zn", 0.4285, 0.1, 0.8182], ["Zn", 0.4299, 0.2761, 0.7301], ["O", 0.8593, 0.6943, 0.577], ["O", 0.6857, 0.9998, 0.6197], ["O", 0.3433, 0.1494, 0.5765], ["N", 0.0161, 0.5097, 0.5772], ["O", 0.762, 0.8734, 0.7944], ["Zn", 0.6203, 0.674, 0.9398], ["Zn", 0.1918, 0.6965, 0.6893], ["Zn", 0.1348, 0.0023, 0.7477], ["N", 0.6978, 0.7776, 0.8419], ["Si", 0.0299, 0.5194, 0.6394], ["Zn", 0.206, 0.3588, 0.6313], ["N", 0.3536, 0.8681, 0.6356], ["Zn", 0.1791, 0.6807, 0.954], ["Zn", 0.1533, 0.1581, 0.9489], ["O", 0.3125, 0.1635, 0.9663], ["Si", 0.5152, 0.5176, 0.6398], ["O", 0.1503, 0.3578, 0.5771], ["O", 0.5152, 0.5123, 0.5765], ["N", 0.8114, 0.3274, 0.9237], ["O", 0.5147, 0.0279, 0.9638], ["N", 0.4476, 0.1853, 0.9202], ["N", 0.207, 0.4526, 0.9231], ["O", 0.656, 0.3398, 0.9653], ["O", 0.22, 0.2737, 0.8249], ["Zn", 0.3745, 0.9599, 0.5988], ["N", 0.4633, 0.6703, 0.7577], ["Si", 0.786, 0.9282, 0.825], ["O", 0.8446, 0.6628, 0.9615], ["Zn", 0.1626, 0.0171, 0.5902], ["O", 0.3135, 0.6353, 0.5769], ["Zn", 0.6827, 0.7173, 0.8747], ["O", 0.2907, 0.108, 0.8424], ["Zn", 0.5863, 0.9373, 0.6931], ["O", 0.0486, 0.6666, 0.7175], ["O", 0.81, 0.142, 0.5772], ["Zn", 0.4047, 0.6873, 0.7238], ["Zn", 0.0468, 0.2125, 0.688], ["Zn", 0.0836, 0.6424, 0.7524], ["Zn", 0.1239, 0.0374, 0.817], ["Zn", 0.5083, 0.6697, 0.5904], ["O", 0.1336, 0.8475, 0.6816], ["N", 0.0017, 0.3731, 0.821], ["Zn", 0.4825, 0.4698, 0.8912], ["Si", 0.4604, 0.0293, 0.6484], ["N", 0.868, 0.3681, 0.6329], ["Zn", 0.3358, 0.6883, 0.6324], ["O", 0.3903, 0.0865, 0.6706], ["Si", 0.6306, 0.3935, 0.82], ["O", 0.8453, 0.1838, 0.7729], ["Zn", 0.6171, 0.855, 0.767], ["Zn", 0.7276, 0.4139, 0.6457], ["N", 0.6693, 0.8445, 0.5782], ["O", 0.9731, 0.9985, 0.9644], ["N", 0.8777, 0.8765, 0.6326], ["Zn", 0.7062, 0.5177, 0.7032], ["Zn", 0.5057, 0.5261, 0.7499], ["Si", 0.0034, 0.7716, 0.7031], ["O", 0.1914, 0.8534, 0.5786], ["Zn", 0.1613, 0.835, 0.6429], ["Zn", 0.0208, 0.6804, 0.5926], ["O", 0.7705, 0.9518, 0.7424], ["Zn", 0.7428, 0.4798, 0.7621], ["N", 0.0092, 0.6597, 0.6302], ["Zn", 0.8316, 0.3724, 0.5946], ["O", 0.7072, 0.8745, 0.6837], ["Zn", 0.0198, 0.3893, 0.9366], ["Zn", 0.94, 0.1958, 0.8401], ["O", 0.5321, 0.9931, 0.5769], ["Zn", 0.301, 0.1699, 0.8988], ["N", 0.6773, 0.5474, 0.6324], ["O", 0.0011, 0.504, 0.9637], ["Si", 0.3363, 0.4134, 0.6867], ["Zn", 0.8969, 0.4467, 0.8314], ["Zn", 0.9068, 0.034, 0.7715], ["Zn", 0.0077, 0.8398, 0.9518], ["Si", 0.2963, 0.4756, 0.9514], ["Zn", 0.356, 0.1961, 0.6424], ["Si", 0.0241, 0.0282, 0.6408], ["N", 0.6336, 0.6195, 0.9053], ["Zn", 0.8243, 0.4891, 0.9481], ["O", 0.3823, 0.8135, 0.7033], ["N", 0.9896, 0.2275, 0.8768], ["O", 0.8296, 0.133, 0.966], ["Zn", 0.8629, 0.6993, 0.6451], ["Zn", 0.587, 0.193, 0.6928], ["Zn", 0.8375, 0.8977, 0.7103], ["N", 0.0031, 0.0138, 0.5767], ["Zn", 0.965, 0.3779, 0.7828], ["Zn", 0.3549, 0.0258, 0.9466], ["Zn", 0.7965, 0.1409, 0.7349], ["O", 0.1228, 0.0643, 0.9162], ["Zn", 0.1772, 0.3579, 0.8905], ["O", 0.3278, 0.2719, 0.6977], ["O", 0.9204, 0.519, 0.7722], ["O", 0.3145, 0.0748, 0.7293], ["Zn", 0.2538, 0.2843, 0.7866], ["N", 0.0012, 0.8961, 0.7219], ["O", 0.3077, 0.7123, 0.796], ["N", 0.6643, 0.3561, 0.5804], ["O", 0.0999, 0.0762, 0.78], ["N", 0.3216, 0.3228, 0.8762], ["O", 0.493, 0.3775, 0.8361], ["O", 0.0884, 0.5429, 0.6685], ["O", 0.4823, 0.5153, 0.6714], ["O", 0.8326, 0.016, 0.9221], ["O", 0.3037, 0.6165, 0.9656], ["Zn", 0.6304, 0.2711, 0.9104], ["N", 0.6856, 0.8354, 0.9621], ["Si", 0.8187, 0.9877, 0.9523], ["O", 0.3373, 0.4972, 0.7983], ["O", 0.606, 0.0812, 0.7192], ["O", 0.9555, 0.016, 0.8317], ["Si", 0.1599, 0.5056, 0.5879], ["Zn", 0.3977, 0.959, 0.7293], ["O", 0.0281, 0.1688, 0.6283], ["Si", 0.347, 0.8661, 0.7842], ["O", 0.5067, 0.6625, 0.6302], ["O", 0.6083, 0.0669, 0.6633], ["Zn", 0.7715, 0.1741, 0.6374], ["Zn", 0.477, 0.3275, 0.9477], ["O", 0.7458, 0.0517, 0.8277], ["Zn", 0.4741, 0.3145, 0.5949], ["Zn", 0.7005, 0.5388, 0.5943], ["Si", 0.6729, 0.9932, 0.5884], ["O", 0.667, 0.3693, 0.6804], ["N", 0.6082, 0.24, 0.8102], ["Zn", 0.8468, 0.8566, 0.594], ["N", 0.4583, 0.4901, 0.9587], ["O", 0.5177, 0.9566, 0.7801], ["Zn", 0.1906, 0.4411, 0.8219], ["O", 0.1987, 0.3632, 0.6692]]}, "definitions": "The barrier for holes is the channel's valence edge less the insulator's, and that for electrons is the insulator's conduction edge less the channel's. By our own rule, the glass's valence edge passes over one filled level for every 20 anions, which in oxides usually puts it 0.2 to 0.7 eV under the highest, and with nitrogen can put it further. Its conduction edge passes over up to as many empty levels that are spread over fewer than ten atoms.", "run_times": ["r²SCAN and HSE06 on the channel's crystal (4 atoms): 11 s on 16 vCPUs (Intel Xeon).", "melt, quench and vibrations of the glass with PET-MAD, 6 runs (143 atoms): 1,059 to 3,430 s each on 4 vCPUs (AMD EPYC, Intel Xeon).", "r²SCAN relaxation of the glass in the DFT code, 6 runs (143 atoms): 361 to 1,495 s each on 16 vCPUs (Intel Xeon).", "levels of the glass in the DFT code, once with HSE06 and twice with dielectric-dependent PBE0, 6 runs (143 atoms): 1,026 to 1,611 s each on 16 vCPUs (Intel Xeon).", "melt and quench of the insulator on the channel with PET-MAD, 10 runs (329 atoms): 772 to 2,306 s each on 16 vCPUs (AMD EPYC, Intel Xeon).", "r²SCAN relaxation of the stack in the DFT code, 10 runs (419 atoms): 436 to 1,204 s each on 16 vCPUs (Intel Xeon)."]}